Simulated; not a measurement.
{"formula": "Mg2RuZn3", "space_group": "R-3m", "property": "Mössbauer parameters", "of": {"nucleus": "99Ru"}, "method": {"name": "r²SCAN", "program": "dft", "known_error": "In our tests its isomer shifts missed 11 measured ones by 0.06 mm/s on average, of a range of 1.9."}, "notes": ["The parameters are for atoms at rest. Velocities are for the γ ray of 89.4 keV. The coupling is eQVzz, for the excited level's tabulated quadrupole moment Q of +231 mb (Stone, IAEA, INDC(NDS)-0833, 2021).", "The isomer shift is against Ru metal, from the density at the nucleus by a straight line that is fitted to the measured shifts of 11 sites. Four of those are complex ions, which we calculated in salts of our own choice. We haven't compared this nucleus's calculated couplings with measured ones."], "values": {"sites": {"Ru": {"isomer_shift_mm_per_s": -0.43, "quadrupole_coupling_mm_per_s": -0.34, "Vzz_1e21_V_per_m2": -4.39, "asymmetry": 0, "Vzz_axis": "along c"}}}, "structure": {"cell": {"a": 5.056, "c": 12.786}, "sites": [["Mg", "6c", 0, 0, 0.3653], ["Ru", "3a", 0, 0, 0], ["Zn", "9d", 0.5, 0, 0.5]], "relaxed_in": "r²SCAN", "starting_structure": "a calculated one from the Alexandria database"}, "ground_state": {"method": "r²SCAN", "program": "dft", "energy_above_hull_meV_per_atom": 0, "magnetic_order": "none"}, "notes_on_the_results": {"notes": ["By Löwdin's projections, Ru's d orbitals hold 8.16 electrons, and dxy + dx²−y² − (dxz + dyz)/2 − dz² is +0.17, with z along the axis of Vzz. These counts move charge from anions to cations, so they compare only between sites with like neighbours, and to about 0.03 electron. A positive imbalance makes Vzz more positive, but uneven p orbitals, which aren't counted, often outweigh it."]}, "run_times": {"this_property": ["r²SCAN single point with electric field gradients (6 atoms, 16×16×16 k-mesh): 12 s on 16 vCPUs (AMD EPYC).", "r²SCAN single point with electric field gradients (6 atoms, 2,000 k-points): 21 s on 4 vCPUs (AMD EPYC).", "r²SCAN single point (6 atoms, 1,024 k-points): 17 s on 4 vCPUs (AMD EPYC).", "Together these used 5.7 vCPU-minutes."]}}